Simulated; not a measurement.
{"formula": "C10H22N4S2", "space_group": "P2_1/c", "property": "refractive index and optical absorption", "method": {"name": "r²SCAN+rVV10 by independent particles, moved to HSE06's gap, without excitons, local fields, phonons or spin–orbit coupling", "program": "dft", "known_error": "In our tests on three crystals of molecules or rare-gas atoms the refractive index was 6 to 9% too high, partly because their relaxed cells are denser than the measured ones."}, "notes": ["Local fields, which are strong in a molecule or a molecular ion, would lower the index most along its bonds, and can halve the birefringence.", "The onsets rest on HSE06's gap, which is too narrow in such crystals, and leave out excitons, which lower a real edge and so take back much of that error, or reverse it. In our two tests, that gap lay 0.3 and 0.4 eV above the measured edge of absorption.", "Coordinates of k are in the reciprocal axes of the conventional cell.", "The remaining notes are on the crystal's structure and ground state.", "In a crystal of molecules, the gap in r²SCAN+rVV10 was typically 35 to 45% narrower than by G₀W₀ in our tests."], "values": {"refractive_index_at_long_wavelengths": 1.68, "electronic_permittivity": 2.81, "refractive_index_at_589_nm": 1.7, "refractive_index_at_589_nm_by_polarisation": {"at 43° from c": 1.59, "along b": 1.74, "at 29° from a": 1.78}, "birefringence_at_long_wavelengths": 0.173, "birefringence_at_589_nm": 0.193, "abbe_number": 35, "onset_of_direct_absorption_at_1_per_μm_eV": 5.98, "onset_above_band_gap_eV": 0.06, "onset_of_direct_absorption_at_10_per_μm_eV": 6.1, "direct_absorption_at_589_nm_per_μm": 0, "efficiency_of_an_ideal_solar_cell_0.5_μm_thick_by_direct_absorption_percent": 0.0}, "structure": {"cell": {"a": 8.553, "b": 7.137, "c": 11.957, "beta": 104.68}, "sites": [["C", "4e", 0.0242, 0.0786, 0.0443], ["C", "4e", 0.0608, 0.237, 0.4934], ["C", "4e", 0.2219, 0.0537, 0.3895], ["C", "4e", 0.279, 0.5897, 0.233], ["C", "4e", 0.3565, 0.2853, 0.532], ["H", "4e", 0.0413, 0.695, 0.0771], ["H", "4e", 0.0748, 0.609, 0.4157], ["H", "4e", 0.0842, 0.1291, 0.5601], ["H", "4e", 0.1081, 0.0209, 0.3274], ["H", "4e", 0.1257, 0.0337, 0.1149], ["H", "4e", 0.1903, 0.1623, 0.8768], ["H", "4e", 0.2509, 0.5527, 0.9573], ["H", "4e", 0.3193, 0.064, 0.3463], ["H", "4e", 0.3482, 0.0729, 0.0632], ["H", "4e", 0.3732, 0.1868, 0.6036], ["H", "4e", 0.4569, 0.2254, 0.9917], ["N", "4e", 0.198, 0.0213, 0.7655], ["N", "4e", 0.2053, 0.2378, 0.444], ["S", "4e", 0.3856, 0.7423, 0.1839]], "relaxed_in": "r²SCAN+rVV10", "starting_structure": "a measured one from the Crystallography Open Database"}, "ground_state": {"method": "r²SCAN+rVV10", "program": "dft", "energy_above_hull_meV_per_atom": 140, "magnetic_order": "none"}, "notes_on_the_results": {"notes": ["Every transition is moved up by 0.84 eV, which makes the least direct gap 5.92 eV, as in HSE06. That is also its band gap.", "The transition across r²SCAN+rVV10's least direct gap, at a point near k = (0.13, 0, 0.16), is weak: its Kane energy 2|p|²/m is 0.06 eV, as a mean over polarisations. That is summed over the 2 transitions within about 0.03 eV of the lowest. The first transition at that point whose mean Kane energy is 1 eV or more lies 0.30 eV higher.", "Some polarisation reaches 1 per μm at 5.95 eV, and at 6.13 eV all of them do, a spread of 0.18 eV. The first polarisation lies along b and the last at 49° from c, 90° apart.", "Up to 13 eV, the mean ε₂, smoothed by 0.1 eV, has peaks of 8.1 at 6.4 eV and 3.4 at 12.4 eV."]}, "run_times": {"this_property": ["HSE06 single point with band energies (76 atoms, 8 k-points, bands at 5 k-points): 20 s on 16 vCPUs (AMD EPYC).", "r²SCAN+rVV10 single point with independent-particle optics (76 atoms, 24 k-points, 270 bands, k·p interpolation between the k-points): 28 s on 16 vCPUs (AMD EPYC).", "r²SCAN+rVV10 single point with independent-particle optics (76 atoms, 24 k-points, 1 k-point for the optics, 120 empty bands): 23 s on 16 vCPUs (AMD EPYC).", "Together these used 19 vCPU-minutes."]}}